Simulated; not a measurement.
{"formula": "Cs", "space_group": "Im-3m", "property": "the elastic constants, and the bulk, shear and Young's moduli", "method": {"name": "small strains, starting from the crystal as relaxed in vdW-DF2", "program": "VASP 6.6.1", "run_in": "vdW-DF2", "as_run": ["VASP strained the relaxed crystal, in vdW-DF2."], "by_quantity": ["elastic constant C₁₁, elastic constant C₁₂, elastic constant C₁₃, elastic constant C₃₃, elastic constant C₄₄, elastic constant C₆₆: vdW-DF2; from a calculation that gave no moduli"], "in_general": "The cell is strained slightly along each independent direction, its atoms are relaxed, and the elastic constants are read from the stresses, in the ground state's own method and magnetic order. The moduli are Hill's means for a dense polycrystal at 0 K. They say how a perfect crystal gives at first, and nothing of when it yields or breaks. Our DFT code, VASP or ABINIT gives the forces and stresses, and our own scripts fit the constants to them. Outside our DFT code they also relax the atoms, and they correct VASP's stress for its cutoff."}, "notes": ["VASP strained the relaxed crystal, in vdW-DF2."], "caution": "Some of these results are doubtful; see the notes after them.", "values": {"bulk_modulus_in_GPa": null, "shear_modulus_in_GPa": null, "Young's_modulus_in_GPa": null}, "structure": {"cell": {"a": 5.99}, "sites": [["Cs", "2a", 0, 0, 0]], "relaxed_in": "vdW-DF2", "starting_structure": "a measured one from the Crystallography Open Database"}, "notes_on_the_results": {"notes": ["Elastic constants in GPa (atoms relaxed under strains of about 2%): C₁₁ = 2.4, C₁₂ = 2.3, C₄₄ = 1.4.", "Hill's mean would give a bulk modulus of 2.3 GPa and a shear modulus of 0.5 GPa. Those may be far off, and don't count as results, since a strain in the proportions ε₁ = ε₂ = −0.5, ε₃ = 1 costs too little to tell whether the crystal is mechanically stable."]}, "run_times": {"this_calculation": ["The learned potential PET-OMat, finite-difference Hessian to precondition DFT's relaxation, 2 runs (1 atom): 1 s each on 4 vCPUs (AMD EPYC).", "VASP, vdW-DF2 relaxation in a fixed cell for the elastic constants, 2 runs (1 atom, 16×16×16 k-mesh, 1 step): 1.7 to 2.1 min each on 16 vCPUs.", "Together these used 62 vCPU-minutes."]}}